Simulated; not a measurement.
{"material": "amorphous Ge₀.₉Hf₀.₁O₂ on GaN", "family": "amorphous insulators on GaN and silicon carbide", "design": {"channel": "GaN", "host": "Ge", "guest": "Hf", "share": 0.1, "nitrogen": 0}, "what": "one periodic stack of amorphous Ge₀.₉Hf₀.₁O₂ and GaN(0001), with two interfaces", "formula": "Ga120Hf4Ge36H18N120O89", "method": "Quenched from the melt with the learned potential PET-MAD, and partly relaxed in r²SCAN with the channel's inner planes held. The barriers use this stack's line-up, HSE06 edges for the channel, and dielectric-dependent PBE0 edges for the vibrating glass. The channel is two mirrored halves, whose backs are capped with hydrogen and face each other across a gap.", "check_against_measurements": {"summary": "Barriers for holes were compared with 18 photoemission values from three groups, mostly of simple oxides on GaN. A change of insulator within one group's values was 0.63 eV off, against 1.03 eV for predicting no change, but among the metal oxides alone it was hardly better than predicting no change. Barriers for electrons failed the same check (1.6 eV off, no better than no change), and oxynitrides, the interface's own dipole and the other properties are unchecked.", "properties": {"barrier for holes": {"bar": "missed, with an error in a change of 0.63 eV, where 0.5 was allowed and predicting no change gives 1.03", "least_change_taken_as_resolved": "0.65 eV"}}, "failed": {"barrier for electrons": "an error in a change of 1.63 eV, against a bar of 0.50 and 1.60 for predicting no change"}}, "known_limit": "Against 12 measured cases on GaN and SiC, ten of this method's conduction edges were within about 0.8 eV, as often high as low. MgO's was about 3 eV too low, and that of an oxide of Al and Ti 1.5 eV too high. So a change in the barrier for electrons between insulators was no better than predicting none.", "caveats": ["By our own rule, a cell is partly crystallised if its cations' strongest Bragg peak is over half a perfect crystal's. Glassy ones have 0.15 to 0.4 of it, and some lie between.", "The hybrid's gaps of these glasses can miss those of real films by about 2 eV either way. Silica's is 9.9 eV against a measured 8.9 (Afanas'ev and Stesmans, 2000), and MgO's barriers on GaN are 2.3 eV for holes and 0.1 for electrons, against a measured 1.2 and 2.8 (Supardan and colleagues, 2019)."], "quench_ps": 14.1, "partly_crystallised": false, "strongest_bragg_peak_of_the_cations": 0.168, "barriers_ev": {"electrons": 0.805, "holes": 2.796}, "r2scan_gap_at_one_k_point_ev": 1.944, "largest_force_left_ev_angstrom": 0.073, "structure_from_learned_potential": {"lattice_angstrom": [[9.567, 5.524, 0.0], [-9.567, 5.524, 0.0], [0.0, 0.0, 48.97]], "sites_fractional": [["Ga", 0.0037, 0.5039, 0.5701], ["Ga", 0.168, 0.8296, 0.5742], ["Ga", 0.9998, 0.0026, 0.5713], ["Ga", 0.1675, 0.3374, 0.571], ["Ga", 0.335, 0.6666, 0.5718], ["Ga", 0.3292, 0.1653, 0.5733], ["Ga", 0.5043, 0.5013, 0.5736], ["Ga", 0.6723, 0.8398, 0.573], ["Ga", 0.5035, 0.0023, 0.5745], ["Ga", 0.6694, 0.336, 0.5712], ["Ga", 0.8377, 0.6719, 0.5729], ["Ga", 0.8357, 0.1713, 0.5714], ["N", 0.1697, 0.6683, 0.5584], ["N", 0.3342, 0.0002, 0.5614], ["N", 0.1674, 0.1686, 0.559], ["N", 0.3391, 0.501, 0.5596], ["N", 0.5027, 0.8366, 0.5604], ["N", 0.4991, 0.3307, 0.5604], ["N", 0.669, 0.6701, 0.5603], ["N", 0.8357, 0.0054, 0.5586], ["N", 0.6662, 0.1683, 0.5594], ["N", 0.8341, 0.504, 0.559], ["N", 0.0052, 0.8373, 0.5602], ["N", 0.001, 0.3363, 0.558], ["Ga", 0.1673, 0.6673, 0.5194], ["Ga", 0.3335, 0.9997, 0.5209], ["Ga", 0.1668, 0.1667, 0.5196], ["Ga", 0.3345, 0.5003, 0.5199], ["Ga", 0.5006, 0.8343, 0.5204], ["Ga", 0.4993, 0.3327, 0.5202], ["Ga", 0.6669, 0.6672, 0.5204], ["Ga", 0.8334, 0.0006, 0.5194], ["Ga", 0.6661, 0.1663, 0.5198], ["Ga", 0.8334, 0.5008, 0.5195], ["Ga", 0.0011, 0.8337, 0.5202], ["Ga", 0.9999, 0.3334, 0.5191], ["N", 0.0, 0.5, 0.5068], ["N", 0.1667, 0.8333, 0.5068], ["N", 0.0, 0.0, 0.5068], ["N", 0.1667, 0.3333, 0.5068], ["N", 0.3333, 0.6667, 0.5068], ["N", 0.3333, 0.1667, 0.5068], ["N", 0.5, 0.5, 0.5068], ["N", 0.6667, 0.8333, 0.5068], ["N", 0.5, 0.0, 0.5068], ["N", 0.6667, 0.3333, 0.5068], ["N", 0.8333, 0.6667, 0.5068], ["N", 0.8333, 0.1667, 0.5068], ["Ga", 0.0, 0.5, 0.4669], ["Ga", 0.1667, 0.8333, 0.4669], ["Ga", 0.0, 0.0, 0.4669], ["Ga", 0.1667, 0.3333, 0.4669], ["Ga", 0.3333, 0.6667, 0.4669], ["Ga", 0.3333, 0.1667, 0.4669], ["Ga", 0.5, 0.5, 0.4669], ["Ga", 0.6667, 0.8333, 0.4669], ["Ga", 0.5, 0.0, 0.4669], ["Ga", 0.6667, 0.3333, 0.4669], ["Ga", 0.8333, 0.6667, 0.4669], ["Ga", 0.8333, 0.1667, 0.4669], ["N", 0.1667, 0.6667, 0.4538], ["N", 0.3333, 1.0, 0.4538], ["N", 0.1667, 0.1667, 0.4538], ["N", 0.3333, 0.5, 0.4538], ["N", 0.5, 0.8333, 0.4538], ["N", 0.5, 0.3333, 0.4538], ["N", 0.6667, 0.6667, 0.4538], ["N", 0.8333, 1.0, 0.4538], ["N", 0.6667, 0.1667, 0.4538], ["N", 0.8333, 0.5, 0.4538], ["N", 0.0, 0.8333, 0.4538], ["N", 1.0, 0.3333, 0.4538], ["Ga", 0.1667, 0.6667, 0.4138], ["Ga", 0.3333, 1.0, 0.4138], ["Ga", 0.1667, 0.1667, 0.4138], ["Ga", 0.3333, 0.5, 0.4138], ["Ga", 0.5, 0.8333, 0.4138], ["Ga", 0.5, 0.3333, 0.4138], ["Ga", 0.6667, 0.6667, 0.4138], ["Ga", 0.8333, 1.0, 0.4138], ["Ga", 0.6667, 0.1667, 0.4138], ["Ga", 0.8333, 0.5, 0.4138], ["Ga", 0.0, 0.8333, 0.4138], ["Ga", 1.0, 0.3333, 0.4138], ["N", 0.0, 0.5, 0.4008], ["N", 0.1667, 0.8333, 0.4008], ["N", 0.0, 0.0, 0.4008], ["N", 0.1667, 0.3333, 0.4008], ["N", 0.3333, 0.6667, 0.4008], ["N", 0.3333, 0.1667, 0.4008], ["N", 0.5, 0.5, 0.4008], ["N", 0.6667, 0.8333, 0.4008], ["N", 0.5, 0.0, 0.4008], ["N", 0.6667, 0.3333, 0.4008], ["N", 0.8333, 0.6667, 0.4008], ["N", 0.8333, 0.1667, 0.4008], ["Ga", 0.0, 0.5, 0.3608], ["Ga", 0.1667, 0.8333, 0.3608], ["Ga", 0.0, 0.0, 0.3608], ["Ga", 0.1667, 0.3333, 0.3608], ["Ga", 0.3333, 0.6667, 0.3608], ["Ga", 0.3333, 0.1667, 0.3608], ["Ga", 0.5, 0.5, 0.3608], ["Ga", 0.6667, 0.8333, 0.3608], ["Ga", 0.5, 0.0, 0.3608], ["Ga", 0.6667, 0.3333, 0.3608], ["Ga", 0.8333, 0.6667, 0.3608], ["Ga", 0.8333, 0.1667, 0.3608], ["N", 0.1667, 0.6667, 0.3477], ["N", 0.3333, 1.0, 0.3477], ["N", 0.1667, 0.1667, 0.3477], ["N", 0.3333, 0.5, 0.3477], ["N", 0.5, 0.8333, 0.3477], ["N", 0.5, 0.3333, 0.3477], ["N", 0.6667, 0.6667, 0.3477], ["N", 0.8333, 1.0, 0.3477], ["N", 0.6667, 0.1667, 0.3477], ["N", 0.8333, 0.5, 0.3477], ["N", 0.0, 0.8333, 0.3477], ["N", 1.0, 0.3333, 0.3477], ["H", 0.3333, 1.0, 0.3269], ["H", 0.1667, 0.1667, 0.3269], ["H", 0.3333, 0.5, 0.3269], ["H", 0.5, 0.8333, 0.3269], ["H", 0.6667, 0.6667, 0.3269], ["H", 0.6667, 0.1667, 0.3269], ["H", 0.8333, 0.5, 0.3269], ["H", 0.0, 0.8333, 0.3269], ["H", 1.0, 0.3333, 0.3269], ["Ga", 0.0012, 0.4972, 0.9981], ["Ga", 0.1605, 0.8298, 0.9996], ["Ga", 0.0009, 0.9976, 0.9983], ["Ga", 0.1674, 0.3314, 0.0033], ["Ga", 0.3317, 0.6676, 0.0001], ["Ga", 0.334, 0.1794, 0.9995], ["Ga", 0.5085, 0.495, 0.9988], ["Ga", 0.6546, 0.8337, 0.9948], ["Ga", 0.5083, 0.9991, 0.002], ["Ga", 0.6626, 0.3289, 0.0005], ["Ga", 0.8031, 0.6445, 0.9986], ["Ga", 0.8303, 0.1658, 0.997], ["N", 0.1631, 0.6655, 0.0127], ["N", 0.333, 0.0026, 0.0096], ["N", 0.1633, 0.1619, 0.0142], ["N", 0.3385, 0.5013, 0.0117], ["N", 0.4951, 0.8275, 0.0145], ["N", 0.5012, 0.3302, 0.0155], ["N", 0.6606, 0.6737, 0.0137], ["N", 0.8315, 0.9979, 0.0093], ["N", 0.6717, 0.1689, 0.0146], ["N", 0.8343, 0.4963, 0.0117], ["N", 0.9876, 0.8215, 0.0104], ["N", 0.9975, 0.331, 0.0131], ["Ga", 0.1661, 0.666, 0.0526], ["Ga", 0.3339, 0.0011, 0.0519], ["Ga", 0.1663, 0.1654, 0.0534], ["Ga", 0.3361, 0.5014, 0.0523], ["Ga", 0.5007, 0.8319, 0.0532], ["Ga", 0.5005, 0.3334, 0.0538], ["Ga", 0.6659, 0.6684, 0.0525], ["Ga", 0.832, 0.9992, 0.0509], ["Ga", 0.6686, 0.1678, 0.0533], ["Ga", 0.8338, 0.4998, 0.0521], ["Ga", 0.9971, 0.8311, 0.0517], ["Ga", 0.9981, 0.3325, 0.0526], ["N", 0.0, 0.5, 0.0661], ["N", 0.1667, 0.8333, 0.0661], ["N", 0.0, 0.0, 0.0661], ["N", 0.1667, 0.3333, 0.0661], ["N", 0.3333, 0.6667, 0.0661], ["N", 0.3333, 0.1667, 0.0661], ["N", 0.5, 0.5, 0.0661], ["N", 0.6667, 0.8333, 0.0661], ["N", 0.5, 0.0, 0.0661], ["N", 0.6667, 0.3333, 0.0661], ["N", 0.8333, 0.6667, 0.0661], ["N", 0.8333, 0.1667, 0.0661], ["Ga", 0.0, 0.5, 0.1061], ["Ga", 0.1667, 0.8333, 0.1061], ["Ga", 0.0, 0.0, 0.1061], ["Ga", 0.1667, 0.3333, 0.1061], ["Ga", 0.3333, 0.6667, 0.1061], ["Ga", 0.3333, 0.1667, 0.1061], ["Ga", 0.5, 0.5, 0.1061], ["Ga", 0.6667, 0.8333, 0.1061], ["Ga", 0.5, 0.0, 0.1061], ["Ga", 0.6667, 0.3333, 0.1061], ["Ga", 0.8333, 0.6667, 0.1061], ["Ga", 0.8333, 0.1667, 0.1061], ["N", 0.1667, 0.6667, 0.1191], ["N", 0.3333, 1.0, 0.1191], ["N", 0.1667, 0.1667, 0.1191], ["N", 0.3333, 0.5, 0.1191], ["N", 0.5, 0.8333, 0.1191], ["N", 0.5, 0.3333, 0.1191], ["N", 0.6667, 0.6667, 0.1191], ["N", 0.8333, 1.0, 0.1191], ["N", 0.6667, 0.1667, 0.1191], ["N", 0.8333, 0.5, 0.1191], ["N", 0.0, 0.8333, 0.1191], ["N", 1.0, 0.3333, 0.1191], ["Ga", 0.1667, 0.6667, 0.1591], ["Ga", 0.3333, 1.0, 0.1591], ["Ga", 0.1667, 0.1667, 0.1591], ["Ga", 0.3333, 0.5, 0.1591], ["Ga", 0.5, 0.8333, 0.1591], ["Ga", 0.5, 0.3333, 0.1591], ["Ga", 0.6667, 0.6667, 0.1591], ["Ga", 0.8333, 1.0, 0.1591], ["Ga", 0.6667, 0.1667, 0.1591], ["Ga", 0.8333, 0.5, 0.1591], ["Ga", 0.0, 0.8333, 0.1591], ["Ga", 1.0, 0.3333, 0.1591], ["N", 0.0, 0.5, 0.1722], ["N", 0.1667, 0.8333, 0.1722], ["N", 0.0, 0.0, 0.1722], ["N", 0.1667, 0.3333, 0.1722], ["N", 0.3333, 0.6667, 0.1722], ["N", 0.3333, 0.1667, 0.1722], ["N", 0.5, 0.5, 0.1722], ["N", 0.6667, 0.8333, 0.1722], ["N", 0.5, 0.0, 0.1722], ["N", 0.6667, 0.3333, 0.1722], ["N", 0.8333, 0.6667, 0.1722], ["N", 0.8333, 0.1667, 0.1722], ["Ga", 0.0, 0.5, 0.2121], ["Ga", 0.1667, 0.8333, 0.2121], ["Ga", 0.0, 0.0, 0.2121], ["Ga", 0.1667, 0.3333, 0.2121], ["Ga", 0.3333, 0.6667, 0.2121], ["Ga", 0.3333, 0.1667, 0.2121], ["Ga", 0.5, 0.5, 0.2121], ["Ga", 0.6667, 0.8333, 0.2121], ["Ga", 0.5, 0.0, 0.2121], ["Ga", 0.6667, 0.3333, 0.2121], ["Ga", 0.8333, 0.6667, 0.2121], ["Ga", 0.8333, 0.1667, 0.2121], ["N", 0.1667, 0.6667, 0.2252], ["N", 0.3333, 1.0, 0.2252], ["N", 0.1667, 0.1667, 0.2252], ["N", 0.3333, 0.5, 0.2252], ["N", 0.5, 0.8333, 0.2252], ["N", 0.5, 0.3333, 0.2252], ["N", 0.6667, 0.6667, 0.2252], ["N", 0.8333, 1.0, 0.2252], ["N", 0.6667, 0.1667, 0.2252], ["N", 0.8333, 0.5, 0.2252], ["N", 0.0, 0.8333, 0.2252], ["N", 1.0, 0.3333, 0.2252], ["H", 0.3333, 1.0, 0.246], ["H", 0.1667, 0.1667, 0.246], ["H", 0.3333, 0.5, 0.246], ["H", 0.5, 0.8333, 0.246], ["H", 0.6667, 0.6667, 0.246], ["H", 0.6667, 0.1667, 0.246], ["H", 0.8333, 0.5, 0.246], ["H", 0.0, 0.8333, 0.246], ["H", 1.0, 0.3333, 0.246], ["O", 0.6874, 0.0029, 0.7455], ["O", 0.5745, 0.1481, 0.828], ["O", 0.9643, 0.1193, 0.7636], ["Ge", 0.966, 0.1302, 0.7995], ["Hf", 0.6285, 0.1093, 0.9407], ["Ge", 0.8115, 0.4678, 0.8933], ["Ge", 0.2889, 0.7963, 0.9424], ["O", 0.3692, 0.2993, 0.9683], ["O", 0.7045, 0.3758, 0.7845], ["O", 0.7926, 0.8226, 0.7503], ["Hf", 0.0726, 0.1908, 0.6902], ["Ge", 0.3285, 0.6967, 0.8261], ["O", 0.8371, 0.8476, 0.6551], ["Ge", 0.8377, 0.4452, 0.7595], ["O", 0.8253, 0.5839, 0.746], ["O", 0.722, 0.5503, 0.6563], ["O", 0.9795, 0.5532, 0.7029], ["Ge", 0.6143, 0.4357, 0.6315], ["Ge", 0.4508, 0.0171, 0.806], ["O", 0.2136, 0.2335, 0.655], ["O", 0.0563, 0.3542, 0.6924], ["O", 0.5562, 0.2161, 0.9155], ["O", 0.8338, 0.72, 0.8221], ["O", 0.5935, 0.4508, 0.8431], ["O", 0.8791, 0.6337, 0.8785], ["Ge", 0.0097, 0.4632, 0.6767], ["O", 0.8558, 0.2081, 0.9576], ["O", 0.9095, 0.7901, 0.929], ["O", 0.4026, 0.9468, 0.8777], ["O", 0.073, 0.332, 0.807], ["O", 0.8465, 0.6797, 0.6098], ["O", 0.3529, 0.2657, 0.9177], ["Ge", 0.0435, 0.7305, 0.6961], ["O", 0.8568, 0.3638, 0.6573], ["Ge", 0.9144, 0.7663, 0.7496], ["Ge", 0.0962, 0.1824, 0.6255], ["O", 0.025, 0.4966, 0.9603], ["O", 0.0719, 0.025, 0.9628], ["O", 0.5799, 0.5456, 0.7905], ["O", 0.515, 0.0373, 0.6116], ["O", 0.3717, 0.1744, 0.8617], ["O", 0.2366, 0.2495, 0.714], ["Ge", 0.4268, 0.3019, 0.8382], ["Ge", 0.2724, 0.3404, 0.9384], ["O", 0.3415, 0.5833, 0.8025], ["Ge", 0.5404, 0.9808, 0.6428], ["O", 0.1513, 0.3291, 0.9659], ["O", 0.9996, 0.5015, 0.6079], ["O", 0.6051, 0.989, 0.9717], ["Ge", 0.0774, 0.911, 0.9397], ["Hf", 0.5505, 0.3681, 0.9408], ["Ge", 0.021, 0.351, 0.9455], ["O", 0.3459, 0.6747, 0.8607], ["O", 0.1641, 0.7955, 0.6109], ["O", 0.1437, 0.3316, 0.6078], ["O", 0.5206, 0.482, 0.6104], ["O", 0.4399, 0.51, 0.9371], ["O", 0.115, 0.1075, 0.8053], ["O", 0.5043, 0.0551, 0.6724], ["O", 0.5034, 0.2886, 0.6512], ["Ge", 0.8094, 0.9647, 0.6358], ["Hf", 0.3696, 0.0902, 0.898], ["O", 0.6511, 0.7748, 0.9589], ["O", 0.1514, 0.8184, 0.9593], ["Ge", 0.8011, 0.2256, 0.8853], ["O", 0.8752, 0.4146, 0.8257], ["O", 0.8306, 0.1967, 0.6087], ["O", 0.7215, 0.3202, 0.8704], ["Ge", 0.0275, 0.4771, 0.8072], ["O", 0.2661, 0.3573, 0.7692], ["Ge", 0.6953, 0.1403, 0.7644], ["Ge", 0.3312, 0.175, 0.6447], ["Ge", 0.2129, 0.6867, 0.6275], ["Ge", 0.3016, 0.2561, 0.7463], ["O", 0.7032, 0.3637, 0.6106], ["O", 0.9137, 0.0436, 0.7095], ["O", 0.3378, 0.7027, 0.963], ["O", 0.7237, 0.4896, 0.9198], ["O", 0.2364, 0.0814, 0.7552], ["O", 0.6183, 0.2594, 0.9647], ["Ge", 0.3279, 0.9305, 0.6749], ["Ge", 0.5557, 0.693, 0.9301], ["O", 0.7997, 0.1773, 0.7958], ["O", 0.3207, 0.6489, 0.6085], ["O", 0.9575, 0.1288, 0.6506], ["O", 0.2278, 0.8181, 0.7002], ["O", 0.9123, 0.3844, 0.9044], ["O", 0.1742, 0.9752, 0.9106], ["Ge", 0.1651, 0.0029, 0.7866], ["O", 0.5211, 0.0785, 0.773], ["O", 0.4096, 0.9744, 0.935], ["O", 0.4464, 0.8603, 0.813], ["O", 0.2198, 0.7157, 0.9107], ["O", 0.1472, 0.6351, 0.8212], ["O", 0.4277, 0.2552, 0.8028], ["O", 0.9885, 0.8193, 0.7167], ["O", 0.6247, 0.7349, 0.838], ["Ge", 0.8585, 0.3535, 0.6222], ["O", 0.8419, 0.9898, 0.8186], ["O", 0.3589, 0.8286, 0.6492], ["O", 0.4886, 0.7872, 0.9128], ["O", 0.0043, 0.5013, 0.7727], ["O", 0.011, 0.7371, 0.6611], ["O", 0.7808, 0.286, 0.7419], ["O", 0.3078, 0.3635, 0.8344], ["Ge", 0.2647, 0.4024, 0.8031], ["O", 0.984, 0.0199, 0.609], ["Ge", 0.8115, 0.8506, 0.84], ["Ge", 0.8386, 0.9935, 0.7414], ["Ge", 0.8308, 0.7439, 0.897], ["O", 0.7248, 0.089, 0.9073], ["O", 0.6517, 0.5156, 0.9727], ["Ge", 0.756, 0.2342, 0.8289], ["O", 0.8828, 0.8839, 0.8727], ["O", 0.4864, 0.341, 0.7469], ["O", 0.1302, 0.344, 0.9186], ["O", 0.6544, 0.6831, 0.9025], ["O", 0.8335, 0.1749, 0.8531], ["O", 0.1487, 0.5778, 0.656], ["O", 0.2763, 0.1567, 0.6104], ["O", 0.6848, 0.9831, 0.6557], ["Ge", 0.3681, 0.7837, 0.8887], ["Ge", 0.8594, 0.7119, 0.6442], ["O", 0.6909, 0.8799, 0.609], ["Ge", 0.6506, 0.6025, 0.8235], ["Ge", 0.5505, 0.3809, 0.7803], ["O", 0.2434, 0.0164, 0.6621], ["O", 0.2748, 0.9692, 0.8069], ["O", 0.033, 0.8348, 0.7763]]}, "structure_after_r2scan": {"lattice_angstrom": [[9.567, 5.524, 0.0], [-9.567, 5.524, 0.0], [0.0, 0.0, 48.97]], "sites_fractional": [["Ga", 0.004, 0.5037, 0.5706], ["Ga", 0.1686, 0.829, 0.5747], ["Ga", 0.9993, 0.0018, 0.5715], ["Ga", 0.1681, 0.3375, 0.5716], ["Ga", 0.3355, 0.6658, 0.572], ["Ga", 0.3288, 0.1647, 0.5735], ["Ga", 0.5046, 0.5006, 0.574], ["Ga", 0.6718, 0.8387, 0.5732], ["Ga", 0.5038, 0.0023, 0.5747], ["Ga", 0.6696, 0.3357, 0.5715], ["Ga", 0.8379, 0.6715, 0.5734], ["Ga", 0.8358, 0.1706, 0.5717], ["N", 0.1699, 0.6679, 0.5587], ["N", 0.3343, 0.9999, 0.5617], ["N", 0.1671, 0.1682, 0.5594], ["N", 0.3395, 0.5002, 0.5599], ["N", 0.5028, 0.8364, 0.5606], ["N", 0.4992, 0.33, 0.5608], ["N", 0.6694, 0.6693, 0.5606], ["N", 0.8355, 0.0047, 0.5589], ["N", 0.6669, 0.1683, 0.5597], ["N", 0.8346, 0.5036, 0.5594], ["N", 0.0055, 0.8369, 0.5606], ["N", 0.0016, 0.336, 0.5584], ["Ga", 0.1673, 0.6673, 0.5195], ["Ga", 0.3334, 0.9997, 0.5209], ["Ga", 0.1668, 0.1669, 0.5197], ["Ga", 0.3345, 0.5001, 0.52], ["Ga", 0.5006, 0.8343, 0.5205], ["Ga", 0.4994, 0.3327, 0.5202], ["Ga", 0.667, 0.6671, 0.5205], ["Ga", 0.8334, 0.0006, 0.5195], ["Ga", 0.6662, 0.1663, 0.5199], ["Ga", 0.8336, 0.5009, 0.5196], ["Ga", 0.0012, 0.8336, 0.5203], ["Ga", 0.0001, 0.3335, 0.5192], ["N", 0.0, 0.5, 0.5068], ["N", 0.1667, 0.8333, 0.5068], ["N", 0.0, 0.0, 0.5068], ["N", 0.1667, 0.3333, 0.5068], ["N", 0.3333, 0.6667, 0.5068], ["N", 0.3333, 0.1667, 0.5068], ["N", 0.5, 0.5, 0.5068], ["N", 0.6667, 0.8333, 0.5068], ["N", 0.5, 0.0, 0.5068], ["N", 0.6667, 0.3333, 0.5068], ["N", 0.8333, 0.6667, 0.5068], ["N", 0.8333, 0.1667, 0.5068], ["Ga", 0.0, 0.5, 0.4669], ["Ga", 0.1667, 0.8333, 0.4669], ["Ga", 0.0, 0.0, 0.4669], ["Ga", 0.1667, 0.3333, 0.4669], ["Ga", 0.3333, 0.6667, 0.4669], ["Ga", 0.3333, 0.1667, 0.4669], ["Ga", 0.5, 0.5, 0.4669], ["Ga", 0.6667, 0.8333, 0.4669], ["Ga", 0.5, 0.0, 0.4669], ["Ga", 0.6667, 0.3333, 0.4669], ["Ga", 0.8333, 0.6667, 0.4669], ["Ga", 0.8333, 0.1667, 0.4669], ["N", 0.1667, 0.6667, 0.4538], ["N", 0.3333, 1.0, 0.4538], ["N", 0.1667, 0.1667, 0.4538], ["N", 0.3333, 0.5, 0.4538], ["N", 0.5, 0.8333, 0.4538], ["N", 0.5, 0.3333, 0.4538], ["N", 0.6667, 0.6667, 0.4538], ["N", 0.8333, 1.0, 0.4538], ["N", 0.6667, 0.1667, 0.4538], ["N", 0.8333, 0.5, 0.4538], ["N", 0.0, 0.8333, 0.4538], ["N", 1.0, 0.3333, 0.4538], ["Ga", 0.1667, 0.6667, 0.4138], ["Ga", 0.3333, 1.0, 0.4138], ["Ga", 0.1667, 0.1667, 0.4138], ["Ga", 0.3333, 0.5, 0.4138], ["Ga", 0.5, 0.8333, 0.4138], ["Ga", 0.5, 0.3333, 0.4138], ["Ga", 0.6667, 0.6667, 0.4138], ["Ga", 0.8333, 1.0, 0.4138], ["Ga", 0.6667, 0.1667, 0.4138], ["Ga", 0.8333, 0.5, 0.4138], ["Ga", 0.0, 0.8333, 0.4138], ["Ga", 1.0, 0.3333, 0.4138], ["N", 0.0, 0.5, 0.4008], ["N", 0.1667, 0.8333, 0.4008], ["N", 0.0, 0.0, 0.4008], ["N", 0.1667, 0.3333, 0.4008], ["N", 0.3333, 0.6667, 0.4008], ["N", 0.3333, 0.1667, 0.4008], ["N", 0.5, 0.5, 0.4008], ["N", 0.6667, 0.8333, 0.4008], ["N", 0.5, 0.0, 0.4008], ["N", 0.6667, 0.3333, 0.4008], ["N", 0.8333, 0.6667, 0.4008], ["N", 0.8333, 0.1667, 0.4008], ["Ga", 0.0, 0.5, 0.3608], ["Ga", 0.1667, 0.8333, 0.3608], ["Ga", 0.0, 0.0, 0.3608], ["Ga", 0.1667, 0.3333, 0.3608], ["Ga", 0.3333, 0.6667, 0.3608], ["Ga", 0.3333, 0.1667, 0.3608], ["Ga", 0.5, 0.5, 0.3608], ["Ga", 0.6667, 0.8333, 0.3608], ["Ga", 0.5, 0.0, 0.3608], ["Ga", 0.6667, 0.3333, 0.3608], ["Ga", 0.8333, 0.6667, 0.3608], ["Ga", 0.8333, 0.1667, 0.3608], ["N", 0.1667, 0.6667, 0.3477], ["N", 0.3333, 1.0, 0.3477], ["N", 0.1667, 0.1667, 0.3477], ["N", 0.3333, 0.5, 0.3477], ["N", 0.5, 0.8333, 0.3477], ["N", 0.5, 0.3333, 0.3477], ["N", 0.6667, 0.6667, 0.3477], ["N", 0.8333, 1.0, 0.3477], ["N", 0.6667, 0.1667, 0.3477], ["N", 0.8333, 0.5, 0.3477], ["N", 0.0, 0.8333, 0.3477], ["N", 1.0, 0.3333, 0.3477], ["H", 0.3333, 1.0, 0.3269], ["H", 0.1667, 0.1667, 0.3269], ["H", 0.3333, 0.5, 0.3269], ["H", 0.5, 0.8333, 0.3269], ["H", 0.6667, 0.6667, 0.3269], ["H", 0.6667, 0.1667, 0.3269], ["H", 0.8333, 0.5, 0.3269], ["H", 0.0, 0.8333, 0.3269], ["H", 1.0, 0.3333, 0.3269], ["Ga", 0.0004, 0.4972, 0.9986], ["Ga", 0.1595, 0.8295, 0.0004], ["Ga", 0.9996, 0.9975, 0.999], ["Ga", 0.1667, 0.3315, 0.0037], ["Ga", 0.3309, 0.6679, 0.0007], ["Ga", 0.333, 0.1788, 0.9998], ["Ga", 0.5086, 0.4969, 0.9997], ["Ga", 0.654, 0.8332, 0.9958], ["Ga", 0.5068, 0.9986, 0.0026], ["Ga", 0.6608, 0.3278, 0.0011], ["Ga", 0.8035, 0.6449, 0.9989], ["Ga", 0.8294, 0.1661, 0.9977], ["N", 0.1622, 0.6654, 0.0131], ["N", 0.3322, 0.0024, 0.01], ["N", 0.1624, 0.1619, 0.0144], ["N", 0.3381, 0.5015, 0.012], ["N", 0.4947, 0.8274, 0.015], ["N", 0.4999, 0.3306, 0.0156], ["N", 0.6614, 0.6737, 0.0141], ["N", 0.8305, 0.998, 0.0097], ["N", 0.6707, 0.1685, 0.0149], ["N", 0.8328, 0.4958, 0.0118], ["N", 0.9871, 0.8218, 0.0108], ["N", 0.9971, 0.3313, 0.0133], ["Ga", 0.166, 0.666, 0.0529], ["Ga", 0.3337, 0.0012, 0.0521], ["Ga", 0.1662, 0.1655, 0.0536], ["Ga", 0.3359, 0.5015, 0.0525], ["Ga", 0.5006, 0.8319, 0.0536], ["Ga", 0.5003, 0.3334, 0.054], ["Ga", 0.6661, 0.6684, 0.0529], ["Ga", 0.8318, 0.9993, 0.0512], ["Ga", 0.6684, 0.1678, 0.0536], ["Ga", 0.8337, 0.4997, 0.0523], ["Ga", 0.9968, 0.8311, 0.052], ["Ga", 0.998, 0.3327, 0.0529], ["N", 0.0, 0.5, 0.0661], ["N", 0.1667, 0.8333, 0.0661], ["N", 0.0, 0.0, 0.0661], ["N", 0.1667, 0.3333, 0.0661], ["N", 0.3333, 0.6667, 0.0661], ["N", 0.3333, 0.1667, 0.0661], ["N", 0.5, 0.5, 0.0661], ["N", 0.6667, 0.8333, 0.0661], ["N", 0.5, 0.0, 0.0661], ["N", 0.6667, 0.3333, 0.0661], ["N", 0.8333, 0.6667, 0.0661], ["N", 0.8333, 0.1667, 0.0661], ["Ga", 0.0, 0.5, 0.1061], ["Ga", 0.1667, 0.8333, 0.1061], ["Ga", 0.0, 0.0, 0.1061], ["Ga", 0.1667, 0.3333, 0.1061], ["Ga", 0.3333, 0.6667, 0.1061], ["Ga", 0.3333, 0.1667, 0.1061], ["Ga", 0.5, 0.5, 0.1061], ["Ga", 0.6667, 0.8333, 0.1061], ["Ga", 0.5, 0.0, 0.1061], ["Ga", 0.6667, 0.3333, 0.1061], ["Ga", 0.8333, 0.6667, 0.1061], ["Ga", 0.8333, 0.1667, 0.1061], ["N", 0.1667, 0.6667, 0.1191], ["N", 0.3333, 1.0, 0.1191], ["N", 0.1667, 0.1667, 0.1191], ["N", 0.3333, 0.5, 0.1191], ["N", 0.5, 0.8333, 0.1191], ["N", 0.5, 0.3333, 0.1191], ["N", 0.6667, 0.6667, 0.1191], ["N", 0.8333, 1.0, 0.1191], ["N", 0.6667, 0.1667, 0.1191], ["N", 0.8333, 0.5, 0.1191], ["N", 0.0, 0.8333, 0.1191], ["N", 1.0, 0.3333, 0.1191], ["Ga", 0.1667, 0.6667, 0.1591], ["Ga", 0.3333, 1.0, 0.1591], ["Ga", 0.1667, 0.1667, 0.1591], ["Ga", 0.3333, 0.5, 0.1591], ["Ga", 0.5, 0.8333, 0.1591], ["Ga", 0.5, 0.3333, 0.1591], ["Ga", 0.6667, 0.6667, 0.1591], ["Ga", 0.8333, 1.0, 0.1591], ["Ga", 0.6667, 0.1667, 0.1591], ["Ga", 0.8333, 0.5, 0.1591], ["Ga", 0.0, 0.8333, 0.1591], ["Ga", 1.0, 0.3333, 0.1591], ["N", 0.0, 0.5, 0.1722], ["N", 0.1667, 0.8333, 0.1722], ["N", 0.0, 0.0, 0.1722], ["N", 0.1667, 0.3333, 0.1722], ["N", 0.3333, 0.6667, 0.1722], ["N", 0.3333, 0.1667, 0.1722], ["N", 0.5, 0.5, 0.1722], ["N", 0.6667, 0.8333, 0.1722], ["N", 0.5, 0.0, 0.1722], ["N", 0.6667, 0.3333, 0.1722], ["N", 0.8333, 0.6667, 0.1722], ["N", 0.8333, 0.1667, 0.1722], ["Ga", 0.0, 0.5, 0.2121], ["Ga", 0.1667, 0.8333, 0.2121], ["Ga", 0.0, 0.0, 0.2121], ["Ga", 0.1667, 0.3333, 0.2121], ["Ga", 0.3333, 0.6667, 0.2121], ["Ga", 0.3333, 0.1667, 0.2121], ["Ga", 0.5, 0.5, 0.2121], ["Ga", 0.6667, 0.8333, 0.2121], ["Ga", 0.5, 0.0, 0.2121], ["Ga", 0.6667, 0.3333, 0.2121], ["Ga", 0.8333, 0.6667, 0.2121], ["Ga", 0.8333, 0.1667, 0.2121], ["N", 0.1667, 0.6667, 0.2252], ["N", 0.3333, 1.0, 0.2252], ["N", 0.1667, 0.1667, 0.2252], ["N", 0.3333, 0.5, 0.2252], ["N", 0.5, 0.8333, 0.2252], ["N", 0.5, 0.3333, 0.2252], ["N", 0.6667, 0.6667, 0.2252], ["N", 0.8333, 1.0, 0.2252], ["N", 0.6667, 0.1667, 0.2252], ["N", 0.8333, 0.5, 0.2252], ["N", 0.0, 0.8333, 0.2252], ["N", 1.0, 0.3333, 0.2252], ["H", 0.3333, 1.0, 0.246], ["H", 0.1667, 0.1667, 0.246], ["H", 0.3333, 0.5, 0.246], ["H", 0.5, 0.8333, 0.246], ["H", 0.6667, 0.6667, 0.246], ["H", 0.6667, 0.1667, 0.246], ["H", 0.8333, 0.5, 0.246], ["H", 0.0, 0.8333, 0.246], ["H", 1.0, 0.3333, 0.246], ["O", 0.6847, 0.0035, 0.7483], ["O", 0.5675, 0.1445, 0.8309], ["O", 0.9583, 0.1202, 0.7661], ["Ge", 0.9558, 0.1301, 0.8019], ["Hf", 0.6248, 0.1079, 0.9416], ["Ge", 0.8064, 0.4612, 0.8937], ["Ge", 0.2833, 0.7953, 0.9433], ["O", 0.3632, 0.292, 0.9682], ["O", 0.7004, 0.3856, 0.7878], ["O", 0.7949, 0.8268, 0.7514], ["Hf", 0.0703, 0.1909, 0.6904], ["Ge", 0.3207, 0.6967, 0.828], ["O", 0.8421, 0.8494, 0.6554], ["Ge", 0.8318, 0.4483, 0.7625], ["O", 0.822, 0.5865, 0.7482], ["O", 0.7232, 0.5506, 0.6569], ["O", 0.9817, 0.554, 0.7037], ["Ge", 0.6166, 0.4356, 0.6319], ["Ge", 0.4433, 0.0186, 0.8084], ["O", 0.2164, 0.2282, 0.6563], ["O", 0.0568, 0.3554, 0.6932], ["O", 0.5522, 0.2135, 0.9161], ["O", 0.8212, 0.7124, 0.8235], ["O", 0.5845, 0.4455, 0.8458], ["O", 0.8724, 0.6268, 0.879], ["Ge", 0.0106, 0.4645, 0.6771], ["O", 0.8532, 0.2105, 0.9585], ["O", 0.9039, 0.7817, 0.9299], ["O", 0.3999, 0.9453, 0.879], ["O", 0.0665, 0.3321, 0.8094], ["O", 0.8484, 0.6744, 0.6104], ["O", 0.3493, 0.2644, 0.9177], ["Ge", 0.0477, 0.7318, 0.697], ["O", 0.8583, 0.3635, 0.6577], ["Ge", 0.9156, 0.7692, 0.7509], ["Ge", 0.103, 0.1814, 0.626], ["O", 0.0245, 0.4976, 0.9608], ["O", 0.0634, 0.0216, 0.9631], ["O", 0.5574, 0.5363, 0.7937], ["O", 0.5154, 0.0353, 0.6121], ["O", 0.3592, 0.1686, 0.8628], ["O", 0.2298, 0.2469, 0.7154], ["Ge", 0.4176, 0.2984, 0.8398], ["Ge", 0.2675, 0.3365, 0.9388], ["O", 0.3281, 0.5831, 0.8038], ["Ge", 0.5446, 0.9774, 0.6427], ["O", 0.1499, 0.3307, 0.9664], ["O", 0.002, 0.5002, 0.6085], ["O", 0.6038, 0.9896, 0.9723], ["Ge", 0.0704, 0.9069, 0.9404], ["Hf", 0.5467, 0.3667, 0.9413], ["Ge", 0.0187, 0.3512, 0.946], ["O", 0.343, 0.6719, 0.8622], ["O", 0.1676, 0.7957, 0.6117], ["O", 0.1481, 0.331, 0.6087], ["O", 0.5207, 0.48, 0.611], ["O", 0.4328, 0.5076, 0.9381], ["O", 0.1048, 0.1063, 0.8082], ["O", 0.5096, 0.0498, 0.6729], ["O", 0.506, 0.2892, 0.6521], ["Ge", 0.8152, 0.9654, 0.6352], ["Hf", 0.3645, 0.0876, 0.8991], ["O", 0.6448, 0.7704, 0.96], ["O", 0.1461, 0.8167, 0.9602], ["Ge", 0.8035, 0.2198, 0.8869], ["O", 0.87, 0.4163, 0.8286], ["O", 0.832, 0.1947, 0.6093], ["O", 0.7172, 0.309, 0.8713], ["Ge", 0.0215, 0.4773, 0.81], ["O", 0.2583, 0.3555, 0.7707], ["Ge", 0.6919, 0.14, 0.7673], ["Ge", 0.335, 0.172, 0.6452], ["Ge", 0.2142, 0.6838, 0.6276], ["Ge", 0.2934, 0.2543, 0.7477], ["O", 0.7035, 0.361, 0.6112], ["O", 0.9147, 0.0497, 0.7114], ["O", 0.336, 0.7048, 0.9639], ["O", 0.7233, 0.4854, 0.9207], ["O", 0.2269, 0.0813, 0.7578], ["O", 0.6128, 0.2569, 0.9654], ["Ge", 0.3331, 0.9256, 0.675], ["Ge", 0.5499, 0.69, 0.9312], ["O", 0.7946, 0.1779, 0.7989], ["O", 0.3204, 0.6441, 0.6087], ["O", 0.963, 0.1295, 0.6511], ["O", 0.2319, 0.8189, 0.701], ["O", 0.9087, 0.3807, 0.9055], ["O", 0.1693, 0.9715, 0.9116], ["Ge", 0.1569, 0.0037, 0.7892], ["O", 0.518, 0.0807, 0.7758], ["O", 0.4039, 0.9739, 0.9363], ["O", 0.4379, 0.861, 0.8153], ["O", 0.2171, 0.7123, 0.9117], ["O", 0.1381, 0.633, 0.8253], ["O", 0.4215, 0.2491, 0.8048], ["O", 0.9977, 0.8211, 0.7189], ["O", 0.6158, 0.7299, 0.8407], ["Ge", 0.8596, 0.352, 0.6225], ["O", 0.8323, 0.9844, 0.8202], ["O", 0.3635, 0.8236, 0.6495], ["O", 0.4882, 0.7885, 0.9138], ["O", 0.9981, 0.5049, 0.7757], ["O", 0.0116, 0.7379, 0.6623], ["O", 0.7752, 0.2881, 0.7457], ["O", 0.3036, 0.3656, 0.8355], ["Ge", 0.258, 0.4033, 0.8043], ["O", 0.9839, 0.0194, 0.6096], ["Ge", 0.803, 0.8455, 0.8414], ["Ge", 0.8372, 0.9968, 0.7429], ["Ge", 0.8237, 0.7355, 0.898], ["O", 0.7238, 0.0841, 0.9087], ["O", 0.6469, 0.5139, 0.9729], ["Ge", 0.7491, 0.2374, 0.8326], ["O", 0.8757, 0.8771, 0.874], ["O", 0.4781, 0.3372, 0.749], ["O", 0.124, 0.3386, 0.919], ["O", 0.6479, 0.6753, 0.9039], ["O", 0.8354, 0.1745, 0.8543], ["O", 0.1507, 0.5811, 0.6571], ["O", 0.2751, 0.1543, 0.6112], ["O", 0.6914, 0.9841, 0.6556], ["Ge", 0.366, 0.7827, 0.8899], ["Ge", 0.8613, 0.7115, 0.6446], ["O", 0.6913, 0.8736, 0.6096], ["Ge", 0.6383, 0.5961, 0.8258], ["Ge", 0.5409, 0.3779, 0.7823], ["O", 0.2498, 0.0134, 0.6625], ["O", 0.2668, 0.9695, 0.8094], ["O", 0.0261, 0.8344, 0.779]]}, "definitions": "The barrier for holes is the channel's valence edge less the insulator's, and that for electrons is the insulator's conduction edge less the channel's. By our own rule, the glass's valence edge passes over one filled level for every 20 anions, which in oxides usually puts it 0.2 to 0.7 eV under the highest, and with nitrogen can put it further. Its conduction edge passes over up to as many empty levels that are spread over fewer than ten atoms.", "run_times": ["r²SCAN and HSE06 on the channel's crystal (4 atoms): 11 s on 16 vCPUs (Intel Xeon).", "melt, quench and vibrations of the glass with PET-MAD, 6 runs (114 atoms): 2,131 to 3,121 s each on 4 vCPUs (AMD EPYC).", "r²SCAN relaxation of the glass in the DFT code, 6 runs (114 atoms): 159 to 600 s each on 16 vCPUs (AMD EPYC, Intel Xeon).", "levels of the glass in the DFT code, once with HSE06 and twice with dielectric-dependent PBE0, 6 runs (114 atoms): 840 to 1,752 s each on 16 vCPUs (Intel Xeon).", "melt and quench of the insulator on the channel with PET-MAD, 10 runs (297 atoms): 1,336 to 2,138 s each on 16 vCPUs (AMD EPYC).", "r²SCAN relaxation of the stack in the DFT code, 10 runs (387 atoms): 383 to 816 s each on 16 vCPUs (AMD EPYC, Intel Xeon)."]}